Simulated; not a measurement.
{"step": "MoCl2* → MoCl* + Cl*", "face": "β-Mo₂N(001)", "about": "Part of a network of reactions for the thermal atomic layer deposition of Mo2N on itself. The slab was cut from the crystal at rev-vdW-DF2's lattice (a = 4.244, c = 7.987 Å), and is 10.3 Å thick, with its lowest 67% of atoms held and Mo and N outermost. In rev-vdW-DF2 it had the lowest surface energy of 12 endings with the film's own formula, of 8 low-index faces that aren't polar, each in its smallest cell. In rev-vdW-DF2's tests of this slab with Cl, CO and an adatom, a finer k-mesh than the energies' moved an energy of adsorption by up to 0.03 eV (1.3%), a wider cell (where the site was the same) by 0.01 eV (0.4%), and more held layers by 0.01 eV (0.6%), where the percentages are of those energies' mean size. In rev-vdW-DF2 3.5% of the bulk crystal's phonon modes are imaginary, down to 125i cm⁻¹, so it may distort, though this slab didn't. By that functional's static energies this ending would take up more N wherever the film is stable, so a lone fragment here binds to a face that would probably be partly covered. Vibrations are taken on a rigid slab, so by the reduced mass the stretch of a bond to one of its N, other than H's, can be a quarter or more too low. The film is taken to be this form of the crystal, though it may grow in another, or be amorphous.", "method": "Plane-wave PAW DFT in our DFT code. rev-vdW-DF2 made the structures and vibrations, from starts that learned potentials proposed, and r²SCAN+rVV10, optB88-vdW and RPBE are single points on those structures. optB88-vdW is close kin to rev-vdW-DF2, so their agreement shows little, and RPBE has no dispersion, so it binds large fragments too weakly. A star marks what is adsorbed. Each fragment is alone in its cell on a clean face, where a film that grows is crowded and rough. Energies are electronic, with no zero-point energy unless they say so. The slab is Mo72N36, with its lowest 72 atoms held, in a cell of 1.08 nm² by 25 Å, with a dipole correction. Its k-mesh is 2×2 shifted for structures and 3×3 shifted for energies, which are extrapolated from a Gaussian smearing of 0.2 eV. Each energy had a search for lower electronic states. rev-vdW-DF2's also tested for a magnet, and the other methods have spin only where it found one. Wavenumbers are with the slab held still, so by the reduced mass the stretch of a bond to one of its atoms is too low, by up to about half where that atom is much the lighter. Reactants and products are each at their lowest found, and apart, from runs that aren't among those timed here. Atoms count as bonded within 1.22 times the sum of their covalent radii plus 0.1 Å, and hollows of different stacking aren't told apart.", "search": "The learned potential PET-MAD began 18 scans and 40 guesses with the bonds half made, and refined the lowest, which it also tried at 24 other places. Another learned potential climbed from 32 copies of the lowest tops. DFT tried 4 of the lowest paths, and a lower one may exist. Moves between sites and conformers are taken to be faster than the step. One calculator jumped between all these structures, which is the likely cause of any warning on its trajectory's energy.", "known_errors": ["Against 15 barriers of small molecules on Ru, Rh, Ir and NiAl, derived from measurements (three are those of functionals that match molecular beams, one of them RPBE), the mean absolute error was 0.41 eV (46% of the mean size) in rev-vdW-DF2, 0.50 (55%) in r²SCAN+rVV10, 0.35 (39%) in optB88-vdW and 0.16 (18%) in RPBE. On average rev-vdW-DF2 put the 7 from the gas 0.56 eV (77%) too low, the 5 splittings on the surface 0.29 eV (31%) too low and the 3 recombinations 0.28 eV (22%) too high. In rev-vdW-DF2, 29 differences between them of over 0.2 eV (0.87 on average) were 58% off, and 86% had the right sign. So rev-vdW-DF2 missed our pass mark (0.2 eV and 25%, with differences under 50% off and 85% right in sign). RPBE met it. Trends between faces are barely tested. No measured case had a halogen, a precursor or a large ligand, or was on Mo or a silicide.", "In all 26 whole reactions that were checked against tabulated enthalpies (of metal halides, carbonyls and RuO₄), all four methods put the way from the gaseous precursor to the film too far uphill, by a mean 1.6 to 1.9 eV a molecule (47% to 57% of the mean size). Their spread doesn't show this error, and how it's shared among the steps is unknown.", "A random 162 steps were searched again on PET-MAD alone, about three times as hard and from another seed. In rev-vdW-DF2 its top was over 0.1 eV lower (about 14% of a typical barrier) in 24, and that much higher in 11. Only 10 of the lower ones were converged saddles that lead to the products, and those were at most 0.5 eV lower.", "As a test of the program alone, VASP made r²SCAN+rVV10 single points on the same structures for 1099 steps of smaller fragments without spin. Its barriers differed from our DFT code's by a mean 0.004 eV (0.6% of their mean size), and by at most 0.03."], "outcome": "The top is a saddle that was converged on DFT's forces, with a negative curvature along its mode. DFT relaxations from its two sides gave the structures before and after it. Those could stop at 0.05 eV/Å, so either may be a shelf and no true minimum.", "top_above_the_reactants_eV": {"rev-vdW-DF2": 0.63, "r²SCAN+rVV10": 0.57, "optB88-vdW": 0.67, "RPBE": 0.73, "range": "0.16 eV, 25% of their mean size (0.10 eV without RPBE)"}, "reaction_energy_eV": {"rev-vdW-DF2": 0.31, "r²SCAN+rVV10": 0.36, "optB88-vdW": 0.35, "RPBE": 0.18, "range": "0.18 eV, 60% of their mean size (0.05 eV without RPBE)", "signs": "agree"}, "rates": {"about": "By transition-state theory, at kT/h over the highest in free energy of the top and the two sides, with no tunnelling, diffusion or count of equivalent paths. Where two fragments meet, a constant is per site, and is to be multiplied by both coverages. The adsorbate's atoms vibrate harmonically on a rigid slab, with imaginary modes and those under 50 cm⁻¹ raised to that, which understates the entropy of what is loosely bound.", "°C": [200, 300, 400], "forward": {"rev-vdW-DF2_zero_point_change_to_the_top_eV": -0.02, "rev-vdW-DF2_prefactor_over_the_top_at_300_°C_per_s": "7.6e+12", "log10_rate_constant_per_s": {"rev-vdW-DF2": [6.4, 7.5, 8.4], "r²SCAN+rVV10": [6.9, 8.0, 8.8], "optB88-vdW": [6.0, 7.2, 8.1], "RPBE": [5.3, 6.6, 7.6], "range": [1.6, 1.4, 1.2], "range_without_RPBE": [0.9, 0.8, 0.7]}}, "backward": {"rev-vdW-DF2_zero_point_change_to_the_top_eV": 0.0, "rev-vdW-DF2_prefactor_over_the_top_at_300_°C_per_s": "7.4e+11", "log10_rate_constant_per_s": {"rev-vdW-DF2": [8.5, 9.1, 9.5], "r²SCAN+rVV10": [9.6, 10.0, 10.3], "optB88-vdW": [8.5, 9.1, 9.5], "RPBE": [6.0, 7.1, 7.8], "range": [3.6, 2.9, 2.5], "range_without_RPBE": [1.1, 0.9, 0.8]}}}, "in_rev-vdW-DF2": {"apart": {"MoCl2*": "Mo to 4 Mo; Cl to 1 Mo (×2)", "MoCl*": "Mo to 5 Mo", "Cl*": "Cl to 2 Mo"}, "along_the_path": {"before": {"eV_against_the_top_on_the_structures_mesh": -0.64, "parting_Mo1–Cl2_Å": 2.38, "bonded": "Mo to 4 Mo; Cl to 1 Mo (×2)"}, "top": {"eV_against_the_top_on_the_structures_mesh": 0.0, "parting_Mo1–Cl2_Å": 3.13, "bonded": "Mo to 5 Mo; Cl to 2 Mo; Cl to 1 Mo"}, "after": {"eV_against_the_top_on_the_structures_mesh": -0.12, "parting_Mo1–Cl2_Å": 3.89, "bonded": "Mo to 5 Mo; Cl to 2 Mo; Cl to 1 Mo"}}, "at_the_top": {"bonds_to_the_slab_Å": {"Mo1–Mo(s)": [2.31, 2.59, 2.61, 2.83, 3.19], "Cl2–Mo(s)": [2.46, 2.98], "Cl3–Mo(s)": [2.52]}, "own_bonds_Å": {"Mo1–Cl3": 2.44}, "bader_charge_e": -0.79, "bader_charges_e": {"Mo1": 0.4, "Cl2": -0.61, "Cl3": -0.58}, "work_function_eV": {"clean": 4.15, "with_it": 4.53}, "d_band_centre_of_the_bonded_atoms_when_clean_eV": -0.32, "largest_move_of_a_slab_atom_Å": 0.25, "wavenumbers_cm-1": "97i 81 86 101 123 172 187 253 289", "structure_Å": "Mo1 0.00 0.00 1.16; Cl2 -2.01 2.26 1.98; Cl3 1.31 -1.69 2.33; Mo(s) -0.17 -0.34 -2.01; Mo(s) 1.38 1.18 -0.27; Mo(s) -1.66 -1.80 -0.25; Mo(s) -1.84 1.19 -0.22; Mo(s) 1.27 -1.84 -0.19; Mo(s) -1.66 4.10 -0.33"}}, "run_times": ["a search for a fragment's poses with the learned potential PET-MAD (111 atoms): 648 s on 16 vCPUs (Intel Xeon).", "a search for a step's saddles with the learned potential PET-MAD (111 atoms): 563 s on 16 vCPUs (Intel Xeon).", "rev-vdW-DF2 search for a saddle and its ends in our DFT code, with the learned potential PET-MAD choosing the steps, 2 runs (111 atoms): 625 to 3,021 s each on 16 vCPUs (AMD EPYC, Intel Xeon).", "rev-vdW-DF2 relaxation of a slab in our DFT code (108 atoms): 56 s on 16 vCPUs (AMD EPYC).", "rev-vdW-DF2 single point on a slab in our DFT code, with a search for lower electronic states, 3 runs (108 to 111 atoms): 35 to 1,499 s each on 16 vCPUs (AMD EPYC, Intel Xeon).", "r²SCAN+rVV10 single point on a slab in our DFT code, with a search for lower electronic states, 2 runs (108 to 111 atoms): 332 to 625 s each on 16 vCPUs (Intel Xeon).", "optB88-vdW single point on a slab in our DFT code, with a search for lower electronic states, 2 runs (108 to 111 atoms): 247 to 280 s each on 16 vCPUs (Intel Xeon).", "RPBE single point on a slab in our DFT code, with a search for lower electronic states, 2 runs (108 to 111 atoms): 180 to 313 s each on 16 vCPUs (Intel Xeon).", "searches for saddles and their ends with a learned potential, and not DFT (111 atoms): 12 s on one shared H100.", "rev-vdW-DF2 force constants of an adsorbate by finite differences in our DFT code (111 atoms): 287 s on 16 vCPUs (AMD EPYC)."]}